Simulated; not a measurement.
{"formula": "Sc2Ni", "space_group": "Fd-3m", "property": "vacancy", "of": {"defect": "Ni vacancy", "charge": 0}, "method": {"name": "r²SCAN supercell, relaxed in a fixed cell", "program": "dft", "known_error": "In 25 pure metals the vacancy's energy was 0.3 eV from the measured one on average and up to 1.1 eV off; no alloy or metallic compound was checked, and of magnetic compounds only two oxides, whose O vacancies were 0.3 and 0.9 eV too high."}, "notes": ["It is in a supercell of 96 atoms that repeats every 12.1 Å.", "In the compound the chemical potential of Ni is at most its element's, and wherever it is lower, the vacancy costs less by as much.", "The remaining notes are on the crystal's structure and ground state.", "A real form can lie above another if it is made at high pressure or temperature. DFT can also misrank two forms, as r²SCAN puts rutile above anatase, and hcp Co above bcc."], "caution": "Some of these results are doubtful; see the notes after them.", "values": {"formation_energy_with_its_atom_put_in_its_element_eV": 1.07, "the_same_with_no_atom_moved_eV": 2.28, "element_as": "ferromagnetic fcc Ni (space group Fm-3m)", "change_of_net_moment_muB": 0.0}, "structure": {"origin_choice": 2, "cell": {"a": 12.063}, "sites": [["Sc", "16c", 0, 0, 0], ["Sc", "48f", 0.4389, 0.125, 0.125], ["Ni", "32e", 0.2097, 0.2097, 0.2097]], "relaxed_in": "r²SCAN", "starting_structure": "a calculated one from the Materials Project"}, "ground_state": {"method": "r²SCAN", "program": "dft", "energy_above_hull_meV_per_atom": 16, "magnetic_order": "none"}, "notes_on_the_results": {"notes": ["Relaxing moves the nearest atoms: 9 Sc by between 0.42 Å inwards and 0.13 Å outwards; 3 Ni by 0.29 Å outwards. The distances that shorten by 0.4 Å or more, to under 3.6 Å, are 3 Sc–Sc from 4.27 to 3.46 Å.", "One Sc lies 8.6 Å away, about as far as the supercell reaches, yet its bond to one Ni, which is 6.6 Å from the defect, goes from 2.83 to 2.70 Å. So the distortion may be that of the defect and its copies together, and a lone one's may differ. A learned potential (PET-OMat) gave DFT its first guess, and found no other low minimum by pushing the atoms around this vacancy. From the undistorted crystal, DFT reached the same energy.", "The remaining notes are on the crystal's structure and ground state.", "The crystal lies 16 meV per atom above another structure of this formula, one built by analogy with a form of Sc₂Pt, in space group Pnma."]}, "run_times": {"this_property": ["The learned potential PET-OMat, relaxations of a supercell with a vacancy (95 atoms, 1 defect position): 40 s on 16 vCPUs (Intel Xeon).", "r²SCAN relaxation in a fixed cell, 3 runs (3×3×3 k-mesh): from 2.8 min (95 atoms, 5 steps) to 4.7 min (95 atoms, 6 steps) on 16 vCPUs (Intel Xeon), summing to 11 min.", "r²SCAN single point, 6 runs (95 atoms): from 2.8 min to 6.2 min (both of those: 3×3×3 k-mesh, spin-polarised) on 16 vCPUs, summing to 23 min.", "r²SCAN single point, 2 runs (24 atoms): 21 s (108 k-points) and 94 s (500 k-points) on 4 vCPUs (Intel Xeon).", "Together these used 9.4 vCPU-hours.", "Its runs, timed or not, include those on the perfect crystal, but not any shared ones behind its element's energy."]}}